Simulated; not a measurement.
{"material": "amorphous SiO₂/largely crystalline HfO₂ with an oxide layer of 50% Ba and 50% In", "family": "dipole layers between amorphous silica and largely crystalline hafnia", "design": {"dopant": "In", "codopant": "Ba", "share": 50}, "added_cations_1e14_per_cm2": {"Ba": 3.63, "In": 3.63}, "method": "Learned potentials made this structure. NEP89 quenched the two films, and PET-MAD relaxed them, and then, with every mass set to 25 u, melted the middle of the stack at 5000 K, held it at 3200 K for 4.5 ps, cooled it to 1400 K in 9 ps and then to 100 K, and relaxed it. r²SCAN at 500 eV (PAW, Γ point, dipole correction) then relaxed it for up to 12 steps, towards 0.12 eV/Å. Atoms tagged 0 stayed where the potentials put them, and those tagged 2 moved as one body. The undoped stacks' and crystalline oxides' values were calculated beforehand in the DFT code, with the same PAW files. A threshold shift is the vacuum step of a blank, which is the same stack with a layer of HfO₂, less this stack's.", "check_against_measurements": "This method missed its check: for six elements, differences between mean shifts were 0.32 V off, where 0.25 was allowed and predicting no change gives 0.44. That supports a large change's direction, and not its size. The other quantities are unchecked. No measured shift was compared for Ba. No measured shift was compared for In.", "limits": "There is no silicon channel, gate metal or fixed charge, and the layer was put at the interface by hand. The potentials have no explicit long-range electrostatics. PET-MAD's energies favour large dipoles more than r²SCAN's do, so it probably exaggerates differences between layers. The slab's free faces can set its gap. The melt's height is fixed by an assumed volume for each oxide, which the added thickness mostly repeats.", "note": "This is one small glass. Its step scatters from glass to glass by 0.6 to 1.2 V, depending on the layer, so only the mean of many is a prediction. A state's shares are as the DFT code divides it among the atoms, and another division would give other shares.", "zero_of_the_shifts": "The blank only adds HfO₂ to HfO₂, which should shift nothing, yet its vacuum step lies 0.26 ± 0.05 V from that of the stack with no layer, for an unknown cause. So the zero of these shifts is unsure by about that much, and those from the blank were mostly more negative than the measured ones.", "threshold_shift_of_all_cells_V": {"mean": -0.942, "standard_error": 0.076, "cells": 127, "mean_from_the_stack_with_no_layer": -0.672}, "r2SCAN": {"vacuum_step_hafnia_less_silica_eV": -0.202, "slab_gap_eV": 2.973, "highest_filled_state_shares": {"O": 0.95, "Si": 0.0, "Hf": 0.05, "Ba": 0.0, "In": 0.0}, "lowest_empty_state_shares": {"O": 0.58, "Si": 0.03, "Hf": 0.02, "Ba": 0.05, "In": 0.32}, "threshold_shift_V": -1.406, "largest_force_left_eV_per_angstrom": 0.147, "dopants": {"Ba": {"effective_coordination_number": 5.61, "oxygen_bond_angstrom": 2.685, "share_of_its_oxygens_on_Si": 0.3, "share_of_its_oxygens_on_Hf": 0.6}, "In": {"effective_coordination_number": 4.16, "oxygen_bond_angstrom": 2.085, "share_of_its_oxygens_on_Si": 0.23, "share_of_its_oxygens_on_Hf": 0.62}}, "Si_O_Si_bridges": 47, "oxygens_on_one_Si": 3, "O_O_bonds": 0}, "structure_from_the_learned_potentials": {"cell_angstrom": [10.5, 10.5, 29.0], "elements": "O O O Si O Si O Si O O O Si Si O Si O Si O O Si O O O Si Si O O O Si Si O Si O Si O Si O Si O Si O O Si O Si O O O O Si O O O O O O O O O O Si O Si O Si O O O O O Si O Hf Hf O Hf O O O O O O Hf O Hf Hf O Hf O Hf O O O O O Hf Hf Hf O O Hf O Hf O O O O Hf Hf O O O Hf O O O Hf O O Hf O O O Hf O O O O O O Hf O Hf O O O Hf O O Hf O O Hf O Ba O In O O Ba O O In Ba O In O O In Ba O O", "tags": "111010011010001111101001000000111001010101100100101101010011110010001110222112122122121111221112111212121121212122121122212221212111212212121221111111111111111111", "positions_angstrom": [[2.49, 5.83, 10.021], [3.355, 1.508, 11.821], [4.797, 0.47, 9.933], [3.048, 6.274, 8.512], [5.604, 5.93, 10.006], [3.704, 4.766, 6.047], [3.866, 1.414, 7.557], [3.61, 0.119, 10.948], [9.866, 5.945, 17.803], [5.513, 8.206, 5.432], [6.674, 4.895, 12.263], [8.765, 9.824, 6.365], [5.03, 0.634, 8.374], [2.208, 0.648, 5.608], [10.261, 9.663, 11.978], [4.148, 9.342, 11.801], [5.642, 7.277, 9.091], [6.567, 9.602, 12.649], [8.47, 1.537, 9.886], [8.962, 6.721, 6.556], [3.794, 5.97, 12.32], [8.94, 5.704, 7.836], [10.147, 10.12, 5.52], [2.374, 5.591, 11.631], [7.987, 1.631, 8.352], [7.657, 6.452, 5.586], [0.04, 3.918, 8.993], [5.44, 9.821, 7.483], [5.764, 9.775, 5.876], [8.961, 4.293, 8.632], [0.78, 9.967, 13.179], [5.691, 8.668, 11.695], [0.638, 1.394, 8.788], [3.611, 1.467, 5.957], [2.461, 5.691, 5.444], [5.271, 5.547, 11.569], [8.666, 0.412, 7.555], [9.125, 1.762, 11.308], [1.766, 6.825, 7.691], [1.01, 10.361, 9.156], [6.324, 6.992, 7.63], [7.973, 4.346, 9.906], [3.276, 3.059, 11.236], [6.371, 1.542, 8.424], [6.106, 6.777, 6.024], [9.118, 0.401, 12.192], [8.414, 3.063, 7.702], [5.112, 5.533, 5.621], [2.404, 10.239, 9.963], [1.471, 6.856, 6.082], [6.119, 8.491, 10.087], [0.025, 9.764, 10.33], [4.819, 0.511, 5.28], [2.192, 4.002, 12.096], [8.879, 8.308, 6.961], [4.635, 3.904, 11.199], [3.632, 4.993, 7.668], [3.628, 3.132, 5.634], [1.156, 6.405, 12.325], [0.174, 2.296, 11.143], [10.057, 6.638, 12.562], [5.799, 7.151, 12.267], [1.202, 9.896, 6.027], [1.726, 8.403, 5.547], [8.04, 4.465, 11.511], [1.096, 9.805, 7.631], [4.09, 7.516, 8.711], [7.354, 10.024, 5.548], [8.426, 2.992, 12.121], [2.443, 2.935, 9.83], [0.851, 2.702, 9.683], [10.402, 6.494, 5.814], [4.227, 9.392, 23.286], [9.484, 9.387, 23.298], [5.374, 0.639, 23.72], [3.265, 9.426, 19.615], [1.906, 5.907, 18.067], [0.448, 2.387, 21.901], [5.149, 7.605, 16.168], [5.7, 5.891, 21.901], [5.37, 4.141, 23.715], [4.377, 4.128, 19.867], [4.223, 5.888, 23.285], [8.23, 2.387, 21.715], [5.843, 0.623, 18.375], [1.565, 0.639, 22.183], [4.723, 2.379, 18.049], [0.673, 7.685, 18.371], [1.933, 9.379, 18.109], [8.44, 5.942, 19.538], [0.451, 9.388, 21.902], [8.225, 5.89, 21.714], [1.95, 2.386, 18.086], [7.107, 4.13, 19.993], [1.831, 4.136, 20.006], [1.56, 7.637, 22.179], [5.825, 4.171, 18.365], [3.291, 2.381, 19.596], [7.112, 7.642, 20.044], [2.934, 0.643, 23.658], [0.632, 0.678, 18.27], [0.127, 7.633, 23.713], [3.238, 5.871, 19.611], [5.37, 7.639, 23.716], [7.089, 5.973, 18.042], [7.097, 0.665, 20.008], [8.188, 0.639, 23.676], [5.739, 7.668, 18.118], [4.224, 2.388, 23.287], [4.414, 0.645, 19.879], [2.973, 5.885, 21.696], [4.356, 7.655, 19.658], [1.561, 4.137, 22.18], [2.979, 9.4, 21.698], [5.861, 0.636, 15.815], [5.705, 9.392, 21.906], [8.557, 2.39, 19.55], [9.618, 4.195, 19.685], [2.93, 4.14, 23.654], [9.482, 2.384, 23.297], [0.445, 5.886, 21.897], [9.645, 7.627, 19.74], [8.185, 7.639, 23.671], [6.815, 4.139, 22.197], [0.127, 4.136, 23.715], [9.592, 6.288, 14.075], [2.977, 2.386, 21.697], [7.224, 2.364, 17.981], [2.931, 7.641, 23.648], [1.846, 0.644, 20.013], [8.46, 9.349, 19.54], [0.99, 7.74, 16.132], [9.479, 5.885, 23.296], [9.895, 9.355, 17.884], [8.184, 4.138, 23.671], [8.234, 9.396, 21.715], [0.651, 4.051, 18.277], [0.131, 0.636, 23.718], [1.851, 7.636, 20.053], [6.819, 0.64, 22.2], [4.569, 9.555, 17.974], [5.704, 2.389, 21.907], [6.814, 7.64, 22.198], [4.57, 5.765, 18.032], [3.533, 5.432, 15.82], [9.223, 5.552, 11.705], [10.257, 9.386, 15.632], [9.613, 0.603, 19.72], [9.646, 8.146, 12.152], [0.36, 2.176, 14.27], [0.878, 0.509, 16.144], [8.426, 8.897, 15.003], [7.312, 10.466, 14.33], [6.994, 6.799, 14.603], [8.345, 1.722, 14.746], [0.032, 5.941, 15.816], [0.944, 4.167, 16.078], [9.941, 2.385, 17.977], [6.842, 2.506, 15.854], [3.485, 9.672, 15.715], [7.076, 9.363, 18.075], [5.869, 4.236, 16.147]]}, "structure_after_r2SCAN": {"cell_angstrom": [10.5, 10.5, 29.0], "elements": "O O O Si O Si O Si O O O Si Si O Si O Si O O Si O O O Si Si O O O Si Si O Si O Si O Si O Si O Si O O Si O Si O O O O Si O O O O O O O O O O Si O Si O Si O O O O O Si O Hf Hf O Hf O O O O O O Hf O Hf Hf O Hf O Hf O O O O O Hf Hf Hf O O Hf O Hf O O O O Hf Hf O O O Hf O O O Hf O O Hf O O O Hf O O O O O O Hf O Hf O O O Hf O O Hf O O Hf O Ba O In O O Ba O O In Ba O In O O In Ba O O", "tags": "111010011010001111101001000000111001010101100100101101010011110010001110222112122122121111221112111212121121212122121122212221212111212212121221111111111111111111", "positions_angstrom": [[2.534, 5.77, 9.968], [3.401, 1.536, 11.83], [4.759, 0.465, 9.918], [3.048, 6.274, 8.512], [5.627, 5.948, 9.98], [3.704, 4.766, 6.047], [3.866, 1.414, 7.557], [3.599, 0.126, 10.968], [10.617, 6.677, 17.242], [5.513, 8.206, 5.432], [6.73, 4.938, 12.213], [8.765, 9.824, 6.365], [5.03, 0.634, 8.374], [2.208, 0.648, 5.608], [10.222, 9.565, 11.783], [4.209, 9.392, 11.835], [5.649, 7.305, 9.088], [6.656, 9.601, 12.698], [8.506, 1.541, 9.87], [8.962, 6.721, 6.556], [3.833, 6.003, 12.272], [8.94, 5.704, 7.836], [10.147, 10.12, 5.52], [2.442, 5.604, 11.562], [7.987, 1.631, 8.352], [7.657, 6.452, 5.586], [0.04, 3.918, 8.993], [5.44, 9.821, 7.483], [5.764, 9.775, 5.876], [8.961, 4.293, 8.632], [0.916, 9.826, 12.801], [5.761, 8.719, 11.712], [0.662, 1.402, 8.789], [3.611, 1.467, 5.957], [2.461, 5.691, 5.444], [5.326, 5.593, 11.545], [8.666, 0.412, 7.555], [9.145, 1.731, 11.31], [1.766, 6.825, 7.691], [1.012, 10.361, 9.137], [6.324, 6.992, 7.63], [7.897, 4.313, 9.838], [3.316, 3.072, 11.216], [6.371, 1.542, 8.424], [6.106, 6.777, 6.024], [9.12, 0.301, 12.068], [8.414, 3.063, 7.702], [5.112, 5.533, 5.621], [2.362, 10.242, 10.025], [1.471, 6.856, 6.082], [6.133, 8.521, 10.081], [-0.051, 9.671, 10.149], [4.819, 0.511, 5.28], [2.231, 4.039, 12.06], [8.879, 8.308, 6.961], [4.669, 3.926, 11.205], [3.632, 4.993, 7.668], [3.628, 3.132, 5.634], [1.228, 6.502, 12.102], [0.18, 2.31, 11.152], [10.123, 6.571, 12.309], [5.813, 7.178, 12.24], [1.202, 9.896, 6.027], [1.726, 8.403, 5.547], [8.038, 4.424, 11.429], [1.096, 9.805, 7.631], [4.09, 7.516, 8.711], [7.354, 10.024, 5.548], [8.368, 2.958, 12.066], [2.454, 2.932, 9.833], [0.856, 2.705, 9.691], [10.402, 6.494, 5.814], [5.001, 10.126, 22.6], [10.258, 10.121, 22.612], [6.148, 1.373, 23.034], [3.995, 10.15, 18.958], [2.663, 6.662, 17.436], [1.222, 3.121, 21.216], [5.852, 8.412, 15.579], [6.474, 6.625, 21.215], [6.144, 4.876, 23.029], [5.144, 4.852, 19.19], [4.997, 6.622, 22.599], [9.004, 3.121, 21.029], [6.537, 1.337, 17.731], [2.339, 1.373, 21.498], [5.441, 3.102, 17.391], [1.41, 8.428, 17.743], [2.67, 10.108, 17.43], [9.185, 6.668, 18.858], [1.225, 10.123, 21.217], [8.999, 6.625, 21.028], [2.679, 3.112, 17.396], [7.868, 4.868, 19.294], [2.607, 4.859, 19.331], [2.334, 8.372, 21.494], [6.572, 4.878, 17.681], [4.03, 3.111, 18.917], [7.858, 8.371, 19.328], [3.708, 1.378, 22.973], [1.372, 1.4, 17.582], [0.901, 8.367, 23.027], [4.017, 6.596, 18.946], [6.144, 8.373, 23.031], [7.854, 6.688, 17.314], [7.863, 1.39, 19.324], [8.962, 1.373, 22.991], [6.482, 8.407, 17.522], [4.998, 3.122, 22.602], [5.149, 1.382, 19.238], [3.747, 6.619, 21.01], [5.11, 8.365, 19.044], [2.335, 4.871, 21.495], [3.753, 10.134, 21.012], [6.34, 1.26, 15.389], [6.479, 10.126, 21.22], [9.295, 3.12, 18.844], [10.373, 4.895, 19.021], [3.704, 4.874, 22.968], [10.256, 3.119, 22.612], [1.219, 6.62, 21.212], [10.388, 8.376, 19.102], [8.959, 8.374, 22.985], [7.589, 4.874, 21.511], [0.901, 4.87, 23.03], [9.852, 6.094, 13.83], [3.751, 3.121, 21.011], [7.947, 3.085, 17.292], [3.705, 8.375, 22.963], [2.594, 1.372, 19.319], [9.209, 10.1, 18.847], [1.699, 8.439, 15.492], [10.253, 6.619, 22.611], [10.629, 10.081, 17.225], [8.958, 4.872, 22.985], [9.008, 10.131, 21.029], [1.407, 4.795, 17.643], [0.905, 1.37, 23.032], [2.611, 8.391, 19.384], [7.593, 1.374, 21.514], [5.303, 10.238, 17.387], [6.478, 3.123, 21.221], [7.588, 8.374, 21.512], [5.341, 6.496, 17.356], [4.113, 6.184, 15.203], [9.311, 5.434, 11.511], [10.891, 10.054, 14.932], [10.374, 1.361, 19.011], [9.577, 8.046, 11.95], [0.627, 3.093, 14.21], [1.573, 1.153, 15.452], [9.098, 9.093, 14.664], [7.699, 10.536, 14.322], [7.486, 7.063, 14.305], [8.919, 1.785, 14.479], [0.624, 6.745, 15.25], [1.701, 5.032, 15.508], [10.675, 3.134, 17.206], [7.461, 3.029, 15.184], [4.074, 10.328, 15.107], [7.822, 10.113, 17.368], [6.581, 4.816, 15.47]]}, "run_times": ["melt and quench of 2 cells with the learned potential PET-MAD, 64 runs (162 atoms): 2,210 to 11,181 s each on 4 vCPUs (AMD EPYC, Intel Xeon).", "r²SCAN relaxation, 127 runs (162 atoms): 112 to 1,257 s each on 16 vCPUs (AMD EPYC, Intel Xeon).", "HSE06 single point, 4 runs (162 atoms): 539 to 985 s each on 16 vCPUs (AMD EPYC, Intel Xeon)."]}